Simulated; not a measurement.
{"formula": "SrIrIn4", "space_group": "Cmcm", "property": "optical response and colour of a metal", "method": {"name": "r²SCAN", "program": "dft", "known_error": "In our tests on 21 metals, its reflectance near 633 nm missed the measured one by 4 percentage points in the median, but by 19 to 28 in copper, TiN and AuAl₂, and in an earlier test by 38 in VN."}, "notes": ["The spectrum is that of independent particles, without local fields or spin–orbit coupling. The free electrons' damping isn't calculated, but taken as 0.1 eV. The transitions between bands are smeared by 0.1 eV, and their lifetimes, which would smooth peaks and dips, are left out.", "A reflectance is a flat surface's at normal incidence, and the colour is that of its mirror reflection in daylight. They and ε are means over polarisations. The film is free-standing and has that mean ε, and the sunlight is AM1.5G. The sphere is far smaller than the wavelength, and a value for a range is a mean over photon energy.", "The lowest plasmon is taken as the first energy at which ε₁ rises through zero with an ε₂ under 2, or under 5 if that zero is sharp. The strongest peak of energy loss can lie far higher. Over 8 eV ε₁ often grazes zero, so the plasmon can be many eV wide, and another zero could have counted. Its energy hasn't been tested against measurement."], "caution": "The crystal's structure or ground state is in some doubt; see the notes after the results.", "values": {"unscreened_plasma_energy_of_free_electrons_eV": 4.33, "least_unscreened_plasma_energy_over_polarisations_eV": 3.67, "polarisation_of_plasmon_and_onset": "along a", "lowest_plasmon_eV": 11.81, "interband_onset_eV": null, "reflectance_percent": {"450 nm": 57, "550 nm": 61, "633 nm": 64, "650 nm": 64}, "permittivity_at_633_nm": {"ε1": -7.9, "ε2": 19}, "interband_ε2": {"0.5 eV": 97, "0.75 eV": 59, "1 eV": 41, "1.25 eV": 29, "1.5 eV": 24, "2 eV": 19, "3 eV": 11, "5 eV": 5.4}, "plasmonic_quality_−ε1/ε2_at_633_nm": 0.41, "colour_CIELAB": {"L*": 83, "a*": 0, "b*": 4, "C*": 4}, "sunlight_absorbed_by_an_opaque_piece_percent": 34, "daylight_through_a_10_nm_film_percent": 25, "width_of_hyperbolic_range_eV": 0.0, "absorption_of_a_small_sphere_in_water_um2_per_um3": {"400 to 700 nm": 19, "700 to 1350 nm": 4.6}, "mean_interband_ε2_from_800_to_2500_nm": 47}, "structure": {"cell": {"a": 4.532, "b": 17.291, "c": 7.476}, "sites": [["Sr", "4c", 0, 0.3749, 0.25], ["Ir", "4c", 0, 0.7248, 0.25], ["In", "4a", 0, 0, 0], ["In", "4c", 0, 0.5709, 0.25], ["In", "8f", 0, 0.1874, 0.0498]], "relaxed_in": "r²SCAN", "starting_structure": "a calculated one from the Alexandria database"}, "ground_state": {"method": "r²SCAN", "program": "dft", "energy_above_hull_meV_per_atom": 21, "magnetic_order": "none"}, "notes_on_the_results": {"notes": ["The free electrons' plasma energy is 4.33 eV (5.3 along a, 3.7 along b and 3.8 along c). The plasmon is given for light polarised along a, where the crystal conducts best. With the transitions between bands, the lowest plasmon lies at 11.81 eV, where that polarisation's ε₁ rises through zero and ε₂, with the free electrons' part, is 0.61.", "For light polarised along a, the ε₂ of the transitions between bands is already over 1 at 0.3 eV, the lowest energy that is looked at, so no onset is given. A clear window, in which it stays under 1 just above the plasmon, is looked for only where the plasmon lies under 5 eV.", "At 633 nm, depending on the polarisation, it reflects 66% along a, 59% along b and 67% along c, a contrast of 7 points by the unrounded values.", "The absorption of a small sphere of it in water has no strong, clear peak between 0.5 and 5 eV, but rises to 98 μm² per μm³ by 5 eV. The sphere's plasmon needs ε₁ near −3.5 and a small ε₂.", "From 1.66 eV to 1.90 eV, ε₁ is negative for one polarisation and positive for another. But to count as hyperbolic it has to be larger in size than ε₂ in both, and no such range is 0.05 eV wide. Within that stretch it comes nearest at 1.76 eV, where ε is −14 + 15i along a, 2.9 + 22i along b and −11 + 23i along c.", "The remaining notes are on the crystal's structure and ground state.", "The crystal lies 21 meV per atom above another structure of this formula, one from the Materials Project in space group Pmma."]}, "run_times": {"this_property": ["r²SCAN single point with independent-particle optics (12 atoms, 240 k-points, 120-point k-mesh for the optics, 184 bands, k·p interpolation between the k-points): 2.3 min on 4 vCPUs (Intel Xeon)."]}}